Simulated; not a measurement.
{"formula": "CaCoB", "space_group": "P4/nmm", "property": "plasma frequency and Fermi velocity", "method": {"name": "r²SCAN+rVV10", "program": "The DFT code and BoltzTraP2 26.3.1", "known_error": "In our tests on 28 metals, its plasma frequencies missed the measured ones by 13% in the median and were mostly too high, most of all in the magnets Fe and FeSn, at 1.7 and 2.6 times the measured."}, "notes": ["BoltzTraP2 interpolated the bands from 8424 irreducible k-points. The sums over the Fermi surface are at 300 K, without spin–orbit coupling. The plasma frequency is Drude's, unscreened. All electrons are taken to have one mean free path λ, which isn't calculated. Correlations that make electrons heavier are left out."], "caution": "The crystal's structure or ground state is in some doubt; see the notes after the results.", "structure": {"origin_choice": 2, "cell": {"a": 3.558, "c": 8.015}, "sites": [["Ca", "2c", 0.25, 0.25, 0.291], ["Co", "2a", 0.75, 0.25, 0], ["B", "2c", 0.25, 0.25, 0.8957]], "relaxed_in": "r²SCAN+rVV10", "starting_structure": "a calculated one, made by putting other elements into a structure from the Materials Project or the Crystallography Open Database and relaxing it with the learned potential PET-OMat"}, "values": {"plasma_frequency_eV": 1.66, "rms_fermi_velocity_1e5_m_per_s": 3.3, "resistivity_times_mean_free_path_1e-16_ohm_m2": 65.1, "lowest_plasma_frequency_eV": 1.3, "highest_plasma_frequency_eV": 1.82, "resistivity_times_mean_free_path_along_best_axis_1e-16_ohm_m2": 54.7, "resistivity_times_mean_free_path_along_worst_axis_1e-16_ohm_m2": 105}, "ground_state": {"method": "r²SCAN+rVV10", "program": "dft", "energy_above_hull_meV_per_atom": 0, "magnetic_order": "none"}, "notes_on_the_results": {"notes": ["The plasma frequency is 1.82 eV in the ab plane and 1.30 along c, with a root mean square of 1.66. On their own k-mesh, these sums have 0.16 states per eV and atom at the Fermi level.", "The resistivity times λ is 54.7 × 10⁻¹⁶ Ω m² in the ab plane and 105 along c, with a harmonic mean of 65.1.", "The remaining notes are on the crystal's structure and ground state.", "The ground state's bands, in r²SCAN+rVV10, touch or overlap only slightly, and that functional can close a real gap."]}, "run_times": {"this_property": ["r²SCAN+rVV10 single point with band energies, 2 runs (6 atoms, 432 k-points): 13 s (bands at 75 k-points) and 17 s (bands at 195 k-points) on 4 vCPUs (AMD EPYC).", "r²SCAN+rVV10 single point with band energies, 13 runs (6 atoms, 432 k-points): from 9 s (bands at 320 k-points) to 20 s (bands at 2,106 k-points) on 16 vCPUs (AMD EPYC), summing to 3.1 min.", "BoltzTraP2, band interpolation and Boltzmann transport, 5 runs (6 atoms, 4 bands): from 3 s (75 irreducible k-points) to 75 s (3,078 irreducible k-points) on 4 vCPUs (AMD EPYC), summing to 98 s.", "BoltzTraP2, band interpolation and Boltzmann transport (6 atoms, 4 bands, 8,424 irreducible k-points): 5.6 min on 32 vCPUs (Intel Xeon).", "Together these used 3.9 vCPU-hours."]}}